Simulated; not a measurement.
{"formula": "Ni3Cu", "space_group": "Pmmm", "property": "magnetic moments under pressure", "method": {"name": "r²SCAN, from cells of slightly less and more volume with the shape and atoms relaxed, at 0 K", "program": "dft", "known_error": "In our tests of r²SCAN on three strongly magnetic metals, the net moment's fall with pressure was within 12% of the measured one in two of them, but three times too small in YFe₂, and in 29 crystals whose d ln m/d ln V was 1 or more, another meta-GGA found no magnetic order in half, and typically differed by a factor of two in the rest."}, "notes": ["The remaining notes are on the crystal's structure and ground state.", "r²SCAN can give a metal moments that are too large, or that the real one lacks, and can choose the wrong order."], "caution": "The crystal's structure or ground state is in some doubt; see the notes after the results.", "values": {"log_moment_slope_with_log_volume": 0.96, "hydrostatic_bulk_modulus_GPa": 203}, "structure": {"cell": {"a": 2.476, "b": 3.488, "c": 4.965}, "sites": [["Ni", "1a", 0, 0, 0], ["Ni", "2t", 0.5, 0.5, 0.2452], ["Cu", "1c", 0, 0, 0.5]], "relaxed_in": "r²SCAN", "starting_structure": "a calculated one from the Alexandria database"}, "ground_state": {"method": "r²SCAN", "program": "dft", "energy_above_hull_meV_per_atom": 44, "magnetic_order": "ferromagnetic"}, "notes_on_the_results": {"notes": ["With 2% less and more volume (steps of 0.02 in ln V), and the shape and atoms relaxed, in the same magnetic order, the pressure changes by +4.26 and −3.86 GPa, which is a bulk modulus of 203 GPa. Each 1% of volume changes a by 0.32%, b by 0.34% and c by 0.34%.", "The integral of the spin density's size, which is 0.60 μB per atom, changes by −1.97% when squeezed and by +1.86% when stretched, so d ln m/d ln V is 0.96. The net moment changes by −0.032 and +0.029 μB per formula unit.", "The remaining notes are on the crystal's structure and ground state.", "Another structure of this formula, one from Alexandria in space group R-3m, lies 18 meV per atom below the crystal."]}, "run_times": {"this_property": ["r²SCAN relaxation in a fixed cell, 8 runs (4 atoms, 4,788 k-points, spin-polarised): from 20 s (1 step) to 52 s (3 steps) on 16 vCPUs, summing to 4.0 min."]}}